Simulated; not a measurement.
{"material": "amorphous Ga₀.₆Zr₀.₄O₁.₇ on 4H-SiC", "family": "amorphous insulators on GaN and silicon carbide", "design": {"channel": "4H-SiC", "host": "Ga", "guest": "Zr", "share": 0.4, "nitrogen": 0}, "what": "one cell of amorphous Ga₀.₆Zr₀.₄O₁.₇", "formula": "Ga24Zr16O68", "method": "Quenched from the melt with the learned potential PET-MAD, which also gave the vibrations, and relaxed with its cell in r²SCAN (our DFT code). The gap with vibrations is from one snapshot, so its difference from the gap at rest is noisy. A gap is at Γ. It passes over one filled level for every 20 anions, and up to as many empty ones that are spread over fewer than ten atoms. The optical permittivity is from r²SCAN in VASP.", "check_against_measurements": {"summary": "Barriers for holes were compared with 18 photoemission values from three groups, mostly of simple oxides on GaN. A change of insulator within one group's values was 0.63 eV off, against 1.03 eV for predicting no change, but among the metal oxides alone it was hardly better than predicting no change. Barriers for electrons failed the same check (1.6 eV off, no better than no change), and oxynitrides, the interface's own dipole and the other properties are unchecked.", "properties": {"barrier for holes": {"bar": "missed, with an error in a change of 0.63 eV, where 0.5 was allowed and predicting no change gives 1.03", "least_change_taken_as_resolved": "0.65 eV"}}, "failed": {"barrier for electrons": "an error in a change of 1.63 eV, against a bar of 0.50 and 1.60 for predicting no change"}}, "known_limit": "Against 12 measured cases on GaN and SiC, ten of this method's conduction edges were within about 0.8 eV, as often high as low. MgO's was about 3 eV too low, and that of an oxide of Al and Ti 1.5 eV too high. So a change in the barrier for electrons between insulators was no better than predicting none.", "caveats": ["By our own rule, a cell is partly crystallised if its cations' strongest Bragg peak is over half a perfect crystal's. Glassy ones have 0.15 to 0.4 of it, and some lie between.", "The hybrid's gaps of these glasses can miss those of real films by about 2 eV either way. Silica's is 9.9 eV against a measured 8.9 (Afanas'ev and Stesmans, 2000), and MgO's barriers on GaN are 2.3 eV for holes and 0.1 for electrons, against a measured 1.2 and 2.8 (Supardan and colleagues, 2019)."], "quench_ps": 14.7, "partly_crystallised": false, "density_g_cm3": 5.177, "optical_permittivity_zz": 3.866, "gap_ev": {"r2scan": 3.473, "hse06": 4.596, "dielectric_dependent_pbe0": 5.426, "dielectric_dependent_pbe0_with_vibrations": 5.172}, "cations": {"Ga": {"anions_around": 4.5, "median_bond_angstrom": 1.884}, "Zr": {"anions_around": 6.312, "median_bond_angstrom": 2.118}}, "largest_force_left_ev_angstrom": 0.041, "structure_from_learned_potential": {"lattice_angstrom": [[11.055, 0.0, 0.0], [0.0, 11.055, 0.0], [0.0, 0.0, 11.055]], "sites_fractional": [["O", 0.4177, 0.1366, 0.7638], ["O", 0.9254, 0.6505, 0.3016], ["O", 0.1603, 0.9198, 0.9417], ["O", 0.8239, 0.1491, 0.2553], ["O", 0.9197, 0.0264, 0.6705], ["O", 0.2808, 0.417, 0.9895], ["Zr", 0.0812, 0.0002, 0.5839], ["Zr", 0.2753, 0.6778, 0.232], ["Ga", 0.8945, 0.6054, 0.8999], ["O", 0.3491, 0.8025, 0.6201], ["Ga", 0.4039, 0.3963, 0.5789], ["O", 0.6375, 0.7706, 0.9565], ["O", 0.7509, 0.5975, 0.5181], ["Zr", 0.0603, 0.0683, 0.0062], ["Zr", 0.2881, 0.3641, 0.1706], ["O", 0.1417, 0.3779, 0.777], ["Ga", 0.6037, 0.2413, 0.1525], ["Zr", 0.5769, 0.2536, 0.7114], ["O", 0.9173, 0.3914, 0.6526], ["O", 0.0045, 0.018, 0.1733], ["Ga", 0.8247, 0.0181, 0.1387], ["Ga", 0.668, 0.7401, 0.7815], ["Ga", 0.099, 0.7943, 0.8506], ["O", 0.154, 0.8688, 0.4589], ["O", 0.6266, 0.3759, 0.2675], ["O", 0.2408, 0.0409, 0.6629], ["Ga", 0.937, 0.7611, 0.6374], ["O", 0.7896, 0.1734, 0.5449], ["O", 0.9815, 0.6083, 0.6635], ["O", 0.4777, 0.5082, 0.4794], ["Ga", 0.4877, 0.4352, 0.3287], ["O", 0.7663, 0.5919, 0.7941], ["O", 0.1534, 0.6322, 0.3877], ["O", 0.0285, 0.2545, 0.055], ["Zr", 0.2479, 0.2161, 0.7296], ["O", 0.4359, 0.6069, 0.9126], ["Ga", 0.142, 0.2735, 0.445], ["O", 0.9193, 0.8043, 0.4743], ["O", 0.8904, 0.412, 0.2316], ["Ga", 0.9057, 0.2212, 0.6604], ["O", 0.2257, 0.1317, 0.4125], ["O", 0.5931, 0.9011, 0.7279], ["O", 0.6964, 0.1204, 0.764], ["Zr", 0.73, 0.4927, 0.1582], ["Ga", 0.2513, 0.7292, 0.5059], ["Ga", 0.1623, 0.5339, 0.9735], ["Ga", 0.0379, 0.7623, 0.3625], ["O", 0.7921, 0.8155, 0.691], ["O", 0.8729, 0.0638, 0.9829], ["O", 0.006, 0.4834, 0.9383], ["Zr", 0.7403, 0.9878, 0.6381], ["O", 0.1406, 0.8165, 0.2332], ["Ga", 0.5436, 0.9944, 0.1633], ["Zr", 0.4761, 0.4196, 0.9416], ["O", 0.2481, 0.5919, 0.6164], ["O", 0.542, 0.6517, 0.6998], ["O", 0.045, 0.4155, 0.4586], ["O", 0.3831, 0.8304, 0.8397], ["O", 0.6008, 0.4955, 0.0402], ["O", 0.3776, 0.3085, 0.3302], ["O", 0.3802, 0.5183, 0.2262], ["O", 0.7477, 0.9586, 0.4475], ["Ga", 0.0263, 0.3176, 0.891], ["Ga", 0.7358, 0.7439, 0.092], ["O", 0.8869, 0.2479, 0.8307], ["O", 0.805, 0.8606, 0.1882], ["O", 0.1556, 0.5445, 0.15], ["O", 0.2225, 0.0609, 0.1223], ["O", 0.3546, 0.9723, 0.3094], ["Zr", 0.0912, 0.4725, 0.63], ["O", 0.2473, 0.3423, 0.5667], ["Ga", 0.4686, 0.7692, 0.9752], ["Zr", 0.1566, 0.9971, 0.2915], ["O", 0.5342, 0.1314, 0.2643], ["O", 0.827, 0.6113, 0.0519], ["Zr", 0.7516, 0.7767, 0.3689], ["O", 0.6635, 0.0848, 0.079], ["O", 0.0719, 0.1999, 0.6023], ["O", 0.414, 0.3837, 0.7486], ["O", 0.6562, 0.3986, 0.6537], ["Zr", 0.4136, 0.1334, 0.402], ["O", 0.3665, 0.7337, 0.3789], ["O", 0.477, 0.2456, 0.5444], ["Ga", 0.8459, 0.0917, 0.4103], ["O", 0.9496, 0.7588, 0.8984], ["Zr", 0.3579, 0.6657, 0.7539], ["O", 0.1403, 0.1717, 0.869], ["O", 0.6825, 0.6535, 0.2356], ["O", 0.452, 0.2996, 0.0902], ["O", 0.1411, 0.328, 0.2753], ["O", 0.5955, 0.766, 0.4665], ["Ga", 0.4735, 0.8669, 0.3939], ["Ga", 0.7511, 0.1842, 0.9228], ["Zr", 0.0333, 0.5013, 0.2972], ["Ga", 0.8981, 0.2654, 0.1569], ["O", 0.3343, 0.764, 0.0852], ["Ga", 0.5895, 0.619, 0.5435], ["O", 0.5839, 0.8726, 0.2656], ["O", 0.1953, 0.6554, 0.8654], ["O", 0.4569, 0.9472, 0.0301], ["O", 0.477, 0.9942, 0.5186], ["O", 0.6019, 0.2907, 0.8906], ["Zr", 0.4205, 0.9574, 0.6992], ["Ga", 0.7911, 0.498, 0.6508], ["O", 0.0089, 0.0507, 0.4127], ["Ga", 0.2933, 0.9291, 0.0457], ["O", 0.7563, 0.2973, 0.0683], ["O", 0.0795, 0.8383, 0.6891]]}, "structure_after_r2scan": {"lattice_angstrom": [[11.108, 0.18, -0.093], [0.18, 11.046, -0.002], [-0.093, -0.002, 11.036]], "sites_fractional": [["O", 0.4112, 0.1392, 0.7554], ["O", 0.9278, 0.6525, 0.2987], ["O", 0.1596, 0.9167, 0.9409], ["O", 0.8204, 0.151, 0.2545], ["O", 0.917, 0.03, 0.6686], ["O", 0.285, 0.4161, 0.987], ["Zr", 0.0769, 0.9956, 0.5837], ["Zr", 0.2766, 0.677, 0.2298], ["Ga", 0.8974, 0.6056, 0.9061], ["O", 0.3459, 0.7953, 0.6228], ["Ga", 0.3854, 0.4171, 0.5817], ["O", 0.6401, 0.7711, 0.9569], ["O", 0.7529, 0.5983, 0.5197], ["Zr", 0.0533, 0.0643, 0.0033], ["Zr", 0.2913, 0.3671, 0.1696], ["O", 0.1418, 0.3729, 0.7776], ["Ga", 0.6076, 0.2369, 0.1587], ["Zr", 0.5724, 0.2645, 0.7051], ["O", 0.9217, 0.3928, 0.6476], ["O", 0.9994, 0.0175, 0.1708], ["Ga", 0.8192, 0.019, 0.1363], ["Ga", 0.6709, 0.7454, 0.7815], ["Ga", 0.1004, 0.7905, 0.851], ["O", 0.1528, 0.8637, 0.4605], ["O", 0.6297, 0.3736, 0.2715], ["O", 0.2355, 0.0306, 0.6649], ["Ga", 0.9359, 0.7611, 0.6353], ["O", 0.787, 0.178, 0.5408], ["O", 0.9962, 0.6124, 0.6637], ["O", 0.4824, 0.5088, 0.4808], ["Ga", 0.4899, 0.4308, 0.3339], ["O", 0.7757, 0.5964, 0.7924], ["O", 0.1573, 0.6295, 0.3859], ["O", 0.0242, 0.2497, 0.0532], ["Zr", 0.238, 0.2057, 0.726], ["O", 0.4406, 0.6096, 0.9181], ["Ga", 0.1411, 0.2739, 0.4403], ["O", 0.9182, 0.8038, 0.4729], ["O", 0.8934, 0.411, 0.23], ["Ga", 0.903, 0.2221, 0.6565], ["O", 0.2235, 0.1311, 0.4101], ["O", 0.594, 0.9042, 0.7275], ["O", 0.6938, 0.1266, 0.758], ["Zr", 0.7278, 0.4912, 0.1632], ["Ga", 0.2562, 0.7216, 0.5037], ["Ga", 0.1646, 0.5328, 0.9678], ["Ga", 0.0383, 0.7624, 0.3624], ["O", 0.7956, 0.82, 0.6955], ["O", 0.8648, 0.0662, 0.9801], ["O", 0.0102, 0.4808, 0.939], ["Zr", 0.7381, 0.9913, 0.6384], ["O", 0.1387, 0.8162, 0.2335], ["Ga", 0.5389, 0.9957, 0.1698], ["Zr", 0.4774, 0.4204, 0.9444], ["O", 0.2684, 0.5727, 0.6092], ["O", 0.549, 0.6538, 0.7013], ["O", 0.0463, 0.4177, 0.4536], ["O", 0.3875, 0.8281, 0.8388], ["O", 0.6014, 0.4945, 0.0438], ["O", 0.3754, 0.3123, 0.3331], ["O", 0.3838, 0.5179, 0.2269], ["O", 0.7455, 0.9621, 0.4483], ["Ga", 0.0262, 0.3152, 0.8902], ["Ga", 0.7393, 0.7431, 0.0937], ["O", 0.8851, 0.2535, 0.8265], ["O", 0.8027, 0.8619, 0.1895], ["O", 0.1595, 0.5448, 0.1464], ["O", 0.2147, 0.0583, 0.1214], ["O", 0.3537, 0.9739, 0.3069], ["Zr", 0.0904, 0.4676, 0.6285], ["O", 0.2436, 0.3342, 0.5697], ["Ga", 0.4719, 0.7716, 0.9778], ["Zr", 0.1536, 0.9959, 0.2899], ["O", 0.5321, 0.1321, 0.2729], ["O", 0.8259, 0.6053, 0.0545], ["Zr", 0.7477, 0.7804, 0.3686], ["O", 0.6575, 0.0804, 0.088], ["O", 0.0694, 0.1962, 0.5994], ["O", 0.4247, 0.409, 0.7486], ["O", 0.6661, 0.397, 0.6554], ["Zr", 0.4112, 0.1383, 0.4066], ["O", 0.368, 0.7327, 0.3778], ["O", 0.4713, 0.2577, 0.5446], ["Ga", 0.8427, 0.0919, 0.4093], ["O", 0.9596, 0.7535, 0.9144], ["Zr", 0.367, 0.6582, 0.7552], ["O", 0.1327, 0.1653, 0.8668], ["O", 0.6839, 0.6559, 0.236], ["O", 0.4562, 0.2999, 0.0942], ["O", 0.1446, 0.3301, 0.27], ["O", 0.5956, 0.7688, 0.4695], ["Ga", 0.4688, 0.867, 0.3939], ["Ga", 0.7517, 0.1938, 0.9156], ["Zr", 0.0352, 0.5028, 0.2903], ["Ga", 0.8981, 0.2627, 0.1574], ["O", 0.3362, 0.7644, 0.0869], ["Ga", 0.5907, 0.6202, 0.5431], ["O", 0.5827, 0.8724, 0.2709], ["O", 0.2005, 0.6509, 0.8585], ["O", 0.4544, 0.947, 0.0345], ["O", 0.4702, 0.994, 0.521], ["O", 0.6001, 0.2906, 0.8891], ["Zr", 0.4177, 0.955, 0.6996], ["Ga", 0.7925, 0.4982, 0.6519], ["O", 0.0059, 0.0474, 0.4107], ["Ga", 0.2922, 0.9288, 0.0465], ["O", 0.7551, 0.2945, 0.0684], ["O", 0.0735, 0.8394, 0.6924]]}, "run_times": ["r²SCAN and HSE06 on the channel's crystal in our DFT code (8 atoms): 8 s on 16 vCPUs (Intel Xeon).", "melt, quench and vibrations of the glass with PET-MAD, 6 runs (108 atoms): 845 to 2,530 s each on 4 vCPUs (AMD EPYC, Intel Xeon).", "r²SCAN relaxation of the glass in our DFT code, 6 runs (108 atoms): 100 to 278 s each on 16 vCPUs (AMD EPYC, Intel Xeon).", "levels of the glass in our DFT code, once with HSE06 and twice with dielectric-dependent PBE0, 6 runs (108 atoms): 224 to 487 s each on 16 vCPUs (AMD EPYC, Intel Xeon).", "melt and quench of the insulator on the channel with PET-MAD, 10 runs (288 atoms): 808 to 1,857 s each on 16 vCPUs (AMD EPYC, Intel Xeon).", "r²SCAN relaxation of the stack in our DFT code, 10 runs (384 atoms): 183 to 539 s each on 16 vCPUs (AMD EPYC, Intel Xeon)."]}